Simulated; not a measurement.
{"material": "amorphous Al₀.₇Ta₀.₃O₁.₈ on Si", "family": "amorphous insulators on silicon, germanium and other cubic channels", "design": {"channel": "Si", "host": "Al", "guest": "Ta", "share": 0.3, "nitrogen": 0}, "what": "one cell of amorphous Al₀.₇Ta₀.₃O₁.₈", "formula": "Al28Ta12O72", "method": "Quenched from the melt with the learned potential PET-MAD, which also gave the vibrations, and relaxed with its cell in r²SCAN (our DFT code). The gap with vibrations is from one snapshot, so its difference from the gap at rest is noisy. A gap is at Γ. It passes over one filled level for every 20 anions, and up to as many empty ones that are spread over fewer than ten atoms. The number of empty levels that are passed over is 3 in r²SCAN, 1 in HSE06, and in dielectric-dependent PBE0 1 at rest and 4 in the snapshot. So those four gaps may not all end on the same level. With 1 empty level passed over in each, and the same filled ones, the gaps would be 4.34, 5.53, 7.19 and 6.74 eV. Our DFT code is version 0.2.0, and VASP is version 6.6.1, in our patched build r10. PET-MAD gives forces in two ways, as the gradient of its energy and by a quicker direct prediction, which needn't agree with it. This cell was quenched with the gradient, and the glasses in the method's own check against measurements with the direct forces. The optical permittivity is from r²SCAN in VASP.", "check_against_measurements": {"summary": "This method failed its check, against internal photoemission from one group on 12 channels and photoemission from seven groups on silicon. Between channels, a change in the insulator's conduction edge over the channel's valence edge was 0.68 eV off (root mean square), where 0.5 was allowed and predicting no change gives 0.70. A change of insulator was 0.69 eV off for electrons, against 0.64, and 0.87 for holes, against 0.92. Without silica, both were about twice as far off as predicting no change. Against internal photoemission, the conduction edges of insulators other than silica lay 0.5 eV too low on silicon, on average, and 0.5 eV too high on germanium. Barriers for holes were 0.7 eV too high on average, and Al₂O₃'s and HfO₂'s on silicon 0.9 to 2.3 eV too high. Nine of the alloy channels weren't compared, SiGe among them. The channel's gap, which the barrier for electrons subtracts, is unchecked, as are the density, the permittivity and the bonds.", "properties": {}}, "caveats": ["By our own rule, a cell is partly crystallised if its cations' strongest Bragg peak is over half a perfect crystal's. Glassy ones have 0.15 to 0.4 of it, and some lie between.", "The hybrid's gaps of these glasses can miss those of real films by about 2 eV either way. Silica's is 9.9 eV against a measured 8.9 (Afanas'ev and Stesmans, 2000)."], "quench_ps": 14.1, "partly_crystallised": false, "density_g_cm3": 4.575, "optical_permittivity_zz": 2.949, "gap_ev": {"r2scan": 4.485, "hse06": 5.525, "dielectric_dependent_pbe0": 7.186, "dielectric_dependent_pbe0_with_vibrations": null}, "cations": {"Al": {"anions_around": 4.429, "median_bond_angstrom": 1.789}, "Ta": {"anions_around": 5.417, "median_bond_angstrom": 1.944}}, "largest_force_left_ev_angstrom": 0.063, "structure_from_learned_potential": {"lattice_angstrom": [[11.421, 0.0, 0.0], [0.0, 11.421, 0.0], [0.0, 0.0, 11.421]], "sites_fractional": [["O", 0.1465, 0.6967, 0.2029], ["O", 0.7477, 0.1195, 0.8466], ["O", 0.5953, 0.6917, 0.9878], ["O", 0.2685, 0.4282, 0.4975], ["Al", 0.2453, 0.1737, 0.8382], ["Al", 0.2613, 0.9713, 0.3818], ["Al", 0.1898, 0.5133, 0.3852], ["Al", 0.9406, 0.706, 0.0225], ["O", 0.5137, 0.477, 0.3085], ["O", 0.7386, 0.791, 0.8083], ["O", 0.9577, 0.3561, 0.1406], ["Al", 0.1737, 0.8222, 0.6278], ["O", 0.3471, 0.2609, 0.9189], ["O", 0.0591, 0.0103, 0.1793], ["O", 0.1717, 0.3057, 0.8014], ["Ta", 0.169, 0.1045, 0.0963], ["Al", 0.5854, 0.3769, 0.2143], ["O", 0.8468, 0.954, 0.7326], ["O", 0.194, 0.2576, 0.1364], ["Al", 0.3981, 0.9739, 0.7724], ["O", 0.8451, 0.7121, 0.3601], ["Al", 0.7991, 0.5662, 0.3944], ["O", 0.516, 0.1056, 0.0102], ["Al", 0.3712, 0.4456, 0.6166], ["O", 0.0891, 0.3855, 0.3688], ["O", 0.0589, 0.4893, 0.6929], ["Al", 0.9572, 0.3531, 0.2944], ["O", 0.1652, 0.8478, 0.0187], ["O", 0.377, 0.9188, 0.9221], ["O", 0.8424, 0.9943, 0.2799], ["O", 0.4381, 0.4639, 0.9128], ["O", 0.0247, 0.7256, 0.6177], ["O", 0.1139, 0.2517, 0.5611], ["Al", 0.7416, 0.239, 0.9377], ["O", 0.6971, 0.8162, 0.2096], ["O", 0.2223, 0.8754, 0.2682], ["O", 0.2875, 0.4868, 0.7391], ["O", 0.9134, 0.199, 0.3165], ["O", 0.8529, 0.6179, 0.7578], ["Al", 0.909, 0.5149, 0.6583], ["Ta", 0.6976, 0.9649, 0.8325], ["Ta", 0.7601, 0.1482, 0.2354], ["O", 0.3127, 0.0445, 0.1296], ["Ta", 0.4733, 0.6004, 0.4041], ["O", 0.6212, 0.5452, 0.8205], ["O", 0.6919, 0.4373, 0.1197], ["O", 0.7696, 0.1803, 0.0807], ["O", 0.4152, 0.98, 0.3694], ["Ta", 0.6622, 0.7696, 0.5132], ["O", 0.4564, 0.3204, 0.1393], ["Ta", 0.0396, 0.303, 0.6934], ["Al", 0.2936, 0.4022, 0.8712], ["Ta", 0.1828, 0.566, 0.0991], ["O", 0.8056, 0.7801, 0.5845], ["O", 0.8479, 0.4638, 0.2967], ["O", 0.3113, 0.2591, 0.3465], ["O", 0.5171, 0.7528, 0.3648], ["Al", 0.9667, 0.7051, 0.4699], ["Al", 0.2009, 0.7472, 0.3564], ["O", 0.9579, 0.7819, 0.8915], ["Ta", 0.2706, 0.7775, 0.9149], ["Al", 0.4316, 0.9908, 0.0494], ["O", 0.2434, 0.4726, 0.2254], ["Al", 0.1983, 0.2908, 0.4402], ["O", 0.3132, 0.6319, 0.3677], ["O", 0.8928, 0.5651, 0.5152], ["O", 0.3127, 0.8559, 0.7141], ["Ta", 0.9901, 0.0338, 0.3734], ["O", 0.4436, 0.5771, 0.5663], ["O", 0.6817, 0.9237, 0.9875], ["O", 0.9967, 0.866, 0.3798], ["Al", 0.1729, 0.5867, 0.7142], ["Al", 0.3124, 0.3235, 0.2118], ["O", 0.5358, 0.7745, 0.6123], ["O", 0.0613, 0.9122, 0.6989], ["Al", 0.1038, 0.8501, 0.164], ["O", 0.8867, 0.3635, 0.666], ["O", 0.1624, 0.6907, 0.8291], ["O", 0.9473, 0.8034, 0.1422], ["Al", 0.3957, 0.7184, 0.6668], ["Al", 0.4977, 0.6057, 0.9088], ["Ta", 0.5487, 0.9191, 0.3017], ["Al", 0.9686, 0.0324, 0.6757], ["Al", 0.6245, 0.8124, 0.0748], ["Al", 0.8455, 0.8339, 0.2587], ["O", 0.9924, 0.1595, 0.7514], ["O", 0.4813, 0.3665, 0.6827], ["O", 0.3193, 0.0946, 0.7381], ["O", 0.6604, 0.9114, 0.4317], ["Al", 0.4784, 0.249, 0.9968], ["O", 0.4946, 0.8788, 0.1389], ["O", 0.8325, 0.3672, 0.9386], ["Al", 0.7311, 0.6451, 0.8652], ["O", 0.2054, 0.4607, 0.9798], ["O", 0.2201, 0.8569, 0.4819], ["O", 0.5524, 0.9736, 0.7614], ["O", 0.6218, 0.0543, 0.2479], ["Al", 0.5488, 0.4067, 0.8107], ["O", 0.0142, 0.573, 0.0626], ["O", 0.1548, 0.0978, 0.9368], ["O", 0.8134, 0.6186, 0.9993], ["O", 0.9438, 0.0553, 0.5248], ["Ta", 0.9105, 0.7912, 0.7372], ["O", 0.6574, 0.6057, 0.4526], ["O", 0.1512, 0.0811, 0.3888], ["Ta", 0.8481, 0.4562, 0.0718], ["O", 0.2492, 0.6788, 0.6177], ["O", 0.4106, 0.6928, 0.82], ["O", 0.6721, 0.2736, 0.2895], ["O", 0.6016, 0.3017, 0.9123], ["O", 0.3097, 0.6626, 0.0288], ["O", 0.0987, 0.6393, 0.4125]]}, "structure_after_r2scan": {"lattice_angstrom": [[10.985, 0.051, 0.131], [0.051, 11.687, 0.008], [0.131, 0.008, 11.533]], "sites_fractional": [["O", 0.1545, 0.6927, 0.2037], ["O", 0.7477, 0.1173, 0.8478], ["O", 0.5926, 0.6907, 0.9881], ["O", 0.2722, 0.4374, 0.4988], ["Al", 0.2364, 0.1765, 0.8429], ["Al", 0.2609, 0.9616, 0.3824], ["Al", 0.1881, 0.5192, 0.3851], ["Al", 0.9437, 0.7129, 0.022], ["O", 0.5229, 0.482, 0.3042], ["O", 0.731, 0.7943, 0.8043], ["O", 0.9574, 0.3816, 0.1513], ["Al", 0.1741, 0.8175, 0.6267], ["O", 0.344, 0.2615, 0.9167], ["O", 0.0599, 0.0027, 0.1797], ["O", 0.1636, 0.3072, 0.8035], ["Ta", 0.1652, 0.1072, 0.1025], ["Al", 0.5919, 0.3803, 0.2093], ["O", 0.8402, 0.9538, 0.7281], ["O", 0.1886, 0.256, 0.1481], ["Al", 0.3903, 0.9748, 0.7728], ["O", 0.8326, 0.7053, 0.3665], ["Al", 0.7989, 0.5572, 0.4084], ["O", 0.5153, 0.1079, 0.0039], ["Al", 0.3747, 0.4509, 0.6205], ["O", 0.0882, 0.3925, 0.3717], ["O", 0.0551, 0.4863, 0.696], ["Al", 0.9518, 0.3516, 0.3014], ["O", 0.1688, 0.8325, 0.0187], ["O", 0.379, 0.9184, 0.9204], ["O", 0.8393, 0.9954, 0.2727], ["O", 0.434, 0.4608, 0.9133], ["O", 0.0335, 0.7176, 0.6292], ["O", 0.1131, 0.2591, 0.5612], ["Al", 0.752, 0.2383, 0.9321], ["O", 0.7002, 0.8166, 0.2047], ["O", 0.2251, 0.8692, 0.2692], ["O", 0.2832, 0.4899, 0.7412], ["O", 0.9178, 0.1951, 0.3068], ["O", 0.8521, 0.6253, 0.7622], ["Al", 0.9013, 0.5158, 0.6672], ["Ta", 0.6918, 0.9687, 0.8313], ["Ta", 0.7598, 0.1453, 0.2245], ["O", 0.3128, 0.0428, 0.1268], ["Ta", 0.4804, 0.5984, 0.4054], ["O", 0.622, 0.5454, 0.8279], ["O", 0.7048, 0.4415, 0.1152], ["O", 0.7819, 0.1812, 0.0726], ["O", 0.4186, 0.9729, 0.3732], ["Ta", 0.6725, 0.7685, 0.5029], ["O", 0.4589, 0.3239, 0.1353], ["Ta", 0.0314, 0.3043, 0.6945], ["Al", 0.2873, 0.4015, 0.8699], ["Ta", 0.1944, 0.5686, 0.0967], ["O", 0.8225, 0.783, 0.5758], ["O", 0.828, 0.4362, 0.3373], ["O", 0.3147, 0.2666, 0.3486], ["O", 0.5275, 0.7473, 0.3635], ["Al", 0.9569, 0.7072, 0.4846], ["Al", 0.1997, 0.7445, 0.3557], ["O", 0.9538, 0.7936, 0.8947], ["Ta", 0.2755, 0.7753, 0.9039], ["Al", 0.437, 0.9897, 0.0449], ["O", 0.2483, 0.4753, 0.2242], ["Al", 0.2025, 0.3063, 0.4452], ["O", 0.3144, 0.6318, 0.3698], ["O", 0.8914, 0.5685, 0.5275], ["O", 0.3079, 0.8525, 0.7222], ["Ta", 0.9838, 0.0341, 0.3708], ["O", 0.4482, 0.578, 0.5687], ["O", 0.6706, 0.9201, 0.9835], ["O", 0.9809, 0.8659, 0.3767], ["Al", 0.1656, 0.5909, 0.7104], ["Al", 0.311, 0.3261, 0.2133], ["O", 0.5424, 0.7778, 0.6052], ["O", 0.0562, 0.9109, 0.6896], ["Al", 0.1093, 0.8466, 0.1638], ["O", 0.8729, 0.3679, 0.6738], ["O", 0.1605, 0.6866, 0.8315], ["O", 0.9498, 0.7999, 0.1462], ["Al", 0.4061, 0.7129, 0.6644], ["Al", 0.4843, 0.603, 0.9208], ["Ta", 0.5541, 0.9157, 0.2952], ["Al", 0.9639, 0.0331, 0.6695], ["Al", 0.6238, 0.8084, 0.0736], ["Al", 0.8493, 0.8325, 0.2676], ["O", 0.988, 0.1581, 0.7436], ["O", 0.4863, 0.3713, 0.6861], ["O", 0.3044, 0.091, 0.7427], ["O", 0.6716, 0.9069, 0.4207], ["Al", 0.4788, 0.2498, 0.9947], ["O", 0.49, 0.8765, 0.1379], ["O", 0.8522, 0.3601, 0.929], ["Al", 0.7227, 0.653, 0.8686], ["O", 0.2021, 0.4555, 0.9866], ["O", 0.2175, 0.8504, 0.4811], ["O", 0.5485, 0.9788, 0.7524], ["O", 0.6166, 0.0513, 0.2363], ["Al", 0.5533, 0.4105, 0.8134], ["O", 0.0215, 0.5824, 0.0551], ["O", 0.1445, 0.1047, 0.9457], ["O", 0.816, 0.6237, 0.9949], ["O", 0.9355, 0.0572, 0.522], ["Ta", 0.9096, 0.794, 0.7412], ["O", 0.6557, 0.6019, 0.4677], ["O", 0.1503, 0.0699, 0.3849], ["Ta", 0.8599, 0.4617, 0.0512], ["O", 0.2557, 0.6798, 0.6199], ["O", 0.4194, 0.6914, 0.8153], ["O", 0.6672, 0.267, 0.2772], ["O", 0.6079, 0.3048, 0.9122], ["O", 0.3296, 0.6549, 0.0151], ["O", 0.0915, 0.6432, 0.4141]]}, "notes_on_the_results": {"why_null": "Values of dielectric_dependent_pbe0_with_vibrations that aren't known to be sound are left out."}, "run_times": ["r²SCAN and HSE06 on the channel's crystal in our DFT code (8 atoms): 26 s on 16 vCPUs (Intel Xeon).", "melt and quench of the insulator on the channel with PET-MAD, 10 runs (227 atoms): 922 to 2,918 s each on 16 vCPUs (AMD EPYC).", "r²SCAN relaxation of the stack in our DFT code, 10 runs (227 atoms): 101 to 297 s each on 16 vCPUs (AMD EPYC, Intel Xeon).", "melt, quench and vibrations of the glass with PET-MAD, on its energy's gradient, 6 runs (112 atoms): 3,404 to 3,529 s each on 4 vCPUs (AMD EPYC).", "r²SCAN relaxation of the glass in our DFT code, 6 runs (112 atoms): 133 to 341 s each on 16 vCPUs (AMD EPYC, Intel Xeon).", "levels of the glass in our DFT code, once with HSE06 and twice with dielectric-dependent PBE0, 6 runs (112 atoms): 190 to 817 s each on 16 vCPUs (AMD EPYC, Intel Xeon)."]}